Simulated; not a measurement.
{"material": "amorphous SiO₂/largely crystalline HfO₂ with an oxide layer of 50% Ca and 50% Pr", "family": "dipole layers between amorphous silica and largely crystalline hafnia", "design": {"dopant": "Pr", "codopant": "Ca", "share": 50}, "added_cations_1e14_per_cm2": {"Ca": 3.63, "Pr": 3.63}, "method": "Learned potentials made this structure. NEP89 quenched the two films, and PET-MAD relaxed them, and then, with every mass set to 25 u, melted the middle of the stack at 5000 K, held it at 3200 K for 4.5 ps, cooled it to 1400 K in 9 ps and then to 100 K, and relaxed it. r²SCAN in our DFT code at 500 eV (PAW, Γ point, dipole correction) then relaxed it for up to 12 steps, towards 0.12 eV/Å. Atoms tagged 0 stayed where the potentials put them, and those tagged 2 moved as one body. The undoped stacks' and crystalline oxides' values were calculated beforehand in our DFT code, with the same PAW files. A threshold shift is the vacuum step of a blank, which is the same stack with a layer of HfO₂, less this stack's. The learned potential is poor for open 4f shells, so it melted La in place of Pr, and only the DFT relaxation tells the two apart. There Pr is trivalent, with its 4f electrons held in the core, so their levels are left out of the gap.", "check_against_measurements": "This method missed its check: for six elements, differences between mean shifts were 0.32 V off, where 0.25 was allowed and predicting no change gives 0.44. That supports a large change's direction, and not its size. The other quantities are unchecked. No measured shift was compared for Ca. No measured shift was compared for Pr.", "limits": "There is no silicon channel, gate metal or fixed charge, and the layer was put at the interface by hand. The potentials have no explicit long-range electrostatics. PET-MAD's energies favour large dipoles more than r²SCAN's do, so it probably exaggerates differences between layers. The slab's free faces can set its gap. The melt's height is fixed by an assumed volume for each oxide, which the added thickness mostly repeats.", "note": "This is one small glass. Its step scatters from glass to glass by 0.6 to 1.2 V, depending on the layer, so only the mean of many is a prediction. A state's shares are as our DFT code divides it among the atoms, and another division would give other shares.", "caution": "Some of these results are doubtful; see the notes after them.", "zero_of_the_shifts": "The blank only adds HfO₂ to HfO₂, which should shift nothing, yet its vacuum step lies 0.26 ± 0.05 V from that of the stack with no layer, for an unknown cause. So the zero of these shifts is unsure by about that much, and those from the blank were mostly more negative than the measured ones.", "threshold_shift_of_all_cells_V": {"mean": -0.807, "standard_error": 0.086, "cells": 125, "mean_from_the_stack_with_no_layer": -0.549}, "r2SCAN": {"vacuum_step_hafnia_less_silica_eV": 0.917, "slab_gap_eV": 3.124, "highest_filled_state_shares": {"Si": 0.0, "O": 0.95, "Hf": 0.04, "Ca": 0.0, "Pr": 0.0}, "lowest_empty_state_shares": {"Si": 0.33, "O": 0.65, "Hf": 0.0, "Ca": 0.01, "Pr": 0.01}, "threshold_shift_V": -3.0, "largest_force_left_eV_per_angstrom": 0.057, "dopants": {"Ca": {"effective_coordination_number": 5.28, "oxygen_bond_angstrom": 2.373, "share_of_its_oxygens_on_Si": 0.6, "share_of_its_oxygens_on_Hf": 0.4}, "Pr": {"effective_coordination_number": 5.92, "oxygen_bond_angstrom": 2.413, "share_of_its_oxygens_on_Si": 0.37, "share_of_its_oxygens_on_Hf": 0.58}}, "Si_O_Si_bridges": 43, "oxygens_on_one_Si": 10, "O_O_bonds": 0}, "structure_from_the_learned_potentials": {"cell_angstrom": [10.5, 10.5, 29.0], "elements": "Si Si Si O O Si O Si O O O O O Si O Si O Si O O O Si O O Si O O O O O Si Si Si O Si Si O Si O O O O Si O Si O O O O O Si Si O O O Si Si O O O Si O O Si O O O O O O O O Hf O O O Hf O O O O O O O O O O O Hf Hf O O O O Hf O Hf Hf Hf Hf Hf O O O O Hf O Hf O Hf Hf O O O O Hf O O Hf O Hf Hf Hf O O Hf Hf O Hf Hf O O O O Hf O O O O O O O O O O O O Ca O Pr O Ca Pr O Ca Pr O Pr O O O Ca", "tags": "100000100111101010100010000011111100110000011010001111111110111101101000122212212212222111111221112121211212122211211122211221112212212111221221111111111111111111", "positions_angstrom": [[4.529, 7.213, 11.853], [4.351, 6.326, 8.891], [2.448, 8.462, 8.043], [2.838, 4.144, 6.202], [7.627, 9.33, 5.345], [5.653, 1.527, 7.792], [4.968, 0.916, 9.12], [7.677, 0.293, 6.039], [6.146, 0.677, 6.473], [2.927, 4.824, 15.093], [5.217, 4.119, 13.91], [4.062, 6.221, 10.516], [4.2, 8.748, 11.435], [7.079, 5.138, 6.145], [9.914, 1.524, 14.652], [1.261, 4.443, 6.452], [8.004, 6.177, 17.967], [0.442, 7.311, 6.393], [2.811, 0.313, 10.741], [1.574, 8.473, 6.659], [0.241, 3.421, 5.651], [9.214, 2.897, 5.968], [2.999, 4.312, 12.44], [8.537, 1.519, 5.308], [8.112, 7.9, 5.975], [5.745, 7.101, 8.733], [7.882, 7.853, 7.596], [10.353, 6.924, 7.844], [7.789, 6.357, 10.082], [6.492, 4.489, 11.562], [0.022, 7.991, 9.198], [10.236, 0.458, 10.027], [6.144, 3.336, 12.763], [0.548, 1.678, 9.216], [7.291, 6.694, 8.585], [4.309, 4.074, 6.881], [3.122, 2.407, 14.241], [3.31, 0.807, 14.632], [3.362, 9.729, 8.391], [4.557, 2.524, 7.193], [8.149, 4.062, 5.583], [8.451, 0.153, 7.457], [8.473, 1.536, 8.325], [10.156, 9.6, 9.12], [3.384, 0.647, 9.294], [7.405, 5.312, 7.737], [1.613, 8.133, 9.356], [3.285, 7.091, 7.957], [7.002, 2.208, 8.395], [9.685, 7.836, 5.541], [2.922, 9.651, 11.895], [7.302, 5.957, 11.633], [10.053, 7.513, 10.652], [3.768, 6.922, 13.237], [8.429, 5.825, 12.732], [0.378, 7.704, 12.071], [1.333, 3.108, 9.182], [8.758, 1.181, 9.874], [9.431, 4.322, 16.116], [4.376, 4.826, 8.316], [3.613, 3.909, 13.947], [5.201, 2.327, 11.99], [2.534, 3.119, 17.762], [1.4, 4.616, 12.139], [0.984, 4.418, 8.072], [1.252, 3.908, 10.616], [1.651, 8.691, 11.945], [9.368, 2.627, 7.565], [4.72, 0.548, 15.362], [7.318, 6.586, 5.41], [1.026, 5.926, 5.815], [5.529, 4.662, 5.955], [1.309, 9.718, 19.512], [3.775, 6.281, 21.869], [6.262, 1.035, 23.628], [3.775, 9.78, 21.871], [3.9, 4.571, 18.42], [6.304, 6.281, 21.671], [1.057, 6.277, 21.692], [8.197, 0.35, 16.621], [6.261, 4.532, 23.626], [3.462, 1.027, 23.689], [0.032, 6.231, 17.977], [8.702, 8.029, 23.692], [1.016, 4.528, 23.648], [6.262, 8.037, 23.621], [9.031, 2.774, 21.877], [5.232, 6.204, 18.118], [6.367, 9.82, 19.637], [3.051, 6.873, 15.13], [2.466, 7.937, 19.824], [5.157, 4.512, 20.059], [5.17, 8.032, 20.018], [6.304, 9.788, 21.667], [2.314, 6.278, 23.272], [10.487, 2.58, 17.941], [1.341, 6.268, 19.546], [6.502, 2.795, 19.504], [10.149, 1.026, 22.172], [9.147, 1.035, 18.295], [7.555, 9.779, 23.256], [2.738, 6.251, 17.832], [1.058, 9.779, 21.691], [2.835, 2.31, 9.093], [2.327, 1.026, 19.577], [2.313, 2.776, 23.271], [7.647, 0.89, 19.592], [10.146, 4.526, 22.174], [5.366, 9.618, 17.933], [7.554, 6.279, 23.259], [2.313, 9.778, 23.272], [9.031, 9.777, 21.875], [7.673, 8.267, 19.309], [5.164, 1.058, 19.991], [6.306, 2.777, 21.669], [1.307, 2.762, 19.521], [7.448, 2.776, 13.496], [8.978, 8.073, 16.113], [7.554, 2.775, 23.258], [3.462, 8.028, 23.688], [4.893, 4.53, 22.152], [9.164, 4.498, 18.214], [6.618, 6.276, 19.516], [1.059, 2.772, 21.69], [3.777, 2.779, 21.873], [9.271, 7.826, 18.12], [3.918, 7.962, 18.255], [5.23, 3.032, 17.952], [4.892, 8.032, 22.15], [4.894, 1.03, 22.152], [2.602, 9.492, 17.932], [1.018, 8.03, 23.649], [8.7, 4.525, 23.69], [2.466, 4.542, 19.864], [10.147, 8.028, 22.174], [10.405, 4.472, 19.927], [10.365, 0.998, 20.038], [4.321, 7.939, 16.133], [1.018, 1.03, 23.649], [8.704, 1.025, 23.69], [10.326, 9.756, 17.978], [9.032, 6.278, 21.88], [3.461, 4.53, 23.687], [3.106, 10.366, 13.316], [0.53, 3.875, 13.252], [0.053, 0.422, 11.564], [6.126, 7.042, 12.004], [1.02, 2.957, 15.815], [1.274, 7.556, 15.222], [3.798, 1.038, 17.73], [7.664, 4.507, 19.761], [6.257, 9.438, 15.941], [10.497, 9.767, 15.344], [1.034, 6.183, 12.26], [7.957, 2.483, 15.704], [9.53, 2.218, 12.632], [2.057, 0.66, 15.659], [9.659, 6.245, 14.74], [10.414, 7.981, 19.961], [9.987, 8.196, 13.291], [7.96, 2.796, 17.967], [4.347, 3.633, 10.555]]}, "structure_after_r2SCAN": {"cell_angstrom": [10.5, 10.5, 29.0], "elements": "Si Si Si O O Si O Si O O O O O Si O Si O Si O O O Si O O Si O O O O O Si Si Si O Si Si O Si O O O O Si O Si O O O O O Si Si O O O Si Si O O O Si O O Si O O O O O O O O Hf O O O Hf O O O O O O O O O O O Hf Hf O O O O Hf O Hf Hf Hf Hf Hf O O O O Hf O Hf O Hf Hf O O O O Hf O O Hf O Hf Hf Hf O O Hf Hf O Hf Hf O O O O Hf O O O O O O O O O O O O Ca O Pr O Ca Pr O Ca Pr O Pr O O O Ca", "tags": "100000100111101010100010000011111100110000011010001111111110111101101000122212212212222111111221112121211212122211211122211221112212212111221221111111111111111111", "positions_angstrom": [[4.542, 6.949, 11.86], [4.351, 6.326, 8.891], [2.448, 8.462, 8.043], [2.838, 4.144, 6.202], [7.627, 9.33, 5.345], [5.653, 1.527, 7.792], [4.987, 0.876, 9.09], [7.677, 0.293, 6.039], [6.146, 0.677, 6.473], [3.024, 4.352, 14.906], [5.289, 3.764, 13.631], [4.079, 6.038, 10.477], [4.232, 8.46, 11.332], [7.079, 5.138, 6.145], [10.035, 1.144, 14.43], [1.261, 4.443, 6.452], [8.095, 5.694, 17.666], [0.442, 7.311, 6.393], [2.914, 0.152, 10.767], [1.574, 8.473, 6.659], [0.241, 3.421, 5.651], [9.214, 2.897, 5.968], [3.01, 4.022, 12.228], [8.537, 1.519, 5.308], [8.112, 7.9, 5.975], [5.745, 7.101, 8.733], [7.882, 7.853, 7.596], [10.353, 6.924, 7.844], [7.806, 6.3, 10.049], [6.581, 4.279, 11.361], [0.02, 7.945, 9.184], [10.29, 0.37, 9.882], [6.247, 3.036, 12.483], [0.609, 1.513, 8.965], [7.291, 6.694, 8.585], [4.309, 4.074, 6.881], [3.232, 2.003, 13.864], [3.449, 0.486, 14.481], [3.362, 9.729, 8.391], [4.557, 2.524, 7.193], [8.149, 4.062, 5.583], [8.451, 0.153, 7.457], [8.473, 1.536, 8.325], [10.082, 9.511, 9.011], [3.416, 0.603, 9.337], [7.405, 5.312, 7.737], [1.606, 8.146, 9.344], [3.285, 7.091, 7.957], [7.002, 2.208, 8.395], [9.685, 7.836, 5.541], [2.989, 9.388, 11.814], [7.347, 5.751, 11.562], [10.05, 7.419, 10.602], [3.766, 6.56, 13.181], [8.504, 5.552, 12.608], [0.413, 7.505, 12.004], [1.307, 2.994, 9.129], [8.839, 1.181, 9.849], [9.448, 3.85, 15.831], [4.376, 4.826, 8.316], [3.689, 3.533, 13.697], [5.32, 2.086, 11.627], [2.648, 2.634, 17.456], [1.42, 4.426, 12.05], [0.984, 4.418, 8.072], [1.039, 3.673, 10.585], [1.666, 8.508, 11.88], [9.368, 2.627, 7.565], [4.879, 0.283, 15.189], [7.318, 6.586, 5.41], [1.026, 5.926, 5.815], [5.529, 4.662, 5.955], [1.412, 9.241, 19.193], [3.868, 5.769, 21.526], [6.355, 0.523, 23.285], [3.868, 9.269, 21.528], [4.025, 4.091, 18.036], [6.398, 5.77, 21.328], [1.151, 5.765, 21.349], [8.355, -0.11, 16.279], [6.354, 4.021, 23.282], [3.556, 0.515, 23.346], [0.118, 5.746, 17.623], [8.795, 7.517, 23.348], [1.11, 4.016, 23.305], [6.355, 7.526, 23.278], [9.125, 2.262, 21.534], [5.327, 5.729, 17.777], [6.493, 9.329, 19.322], [3.047, 6.408, 15.154], [2.579, 7.407, 19.472], [5.249, 4.012, 19.699], [5.28, 7.539, 19.682], [6.397, 9.276, 21.324], [2.407, 5.766, 22.929], [10.586, 2.118, 17.638], [1.422, 5.79, 19.211], [6.592, 2.305, 19.178], [10.242, 0.514, 21.828], [9.26, 0.568, 17.994], [7.648, 9.267, 22.913], [2.852, 5.822, 17.322], [1.152, 9.267, 21.348], [2.843, 2.251, 9.145], [2.414, 0.552, 19.292], [2.407, 2.265, 22.928], [7.757, 0.392, 19.268], [10.24, 4.014, 21.831], [5.492, 9.152, 17.623], [7.648, 5.767, 22.915], [2.407, 9.266, 22.929], [9.124, 9.265, 21.532], [7.775, 7.768, 19.033], [5.264, 0.565, 19.638], [6.4, 2.265, 21.326], [1.429, 2.298, 19.194], [7.541, 2.444, 13.199], [8.952, 7.66, 15.881], [7.648, 2.264, 22.915], [3.555, 7.516, 23.345], [4.986, 4.019, 21.809], [9.243, 4.011, 17.918], [6.701, 5.782, 19.194], [1.152, 2.261, 21.346], [3.87, 2.268, 21.53], [9.346, 7.344, 17.84], [4.055, 7.529, 17.947], [5.354, 2.567, 17.598], [4.985, 7.52, 21.807], [4.988, 0.519, 21.808], [2.714, 9.027, 17.645], [1.111, 7.518, 23.306], [8.794, 4.013, 23.346], [2.585, 4.115, 19.478], [10.241, 7.517, 21.831], [10.516, 3.987, 19.599], [10.465, 0.482, 19.696], [4.426, 7.578, 15.849], [1.112, 0.518, 23.306], [8.798, 0.513, 23.347], [10.421, 9.266, 17.662], [9.125, 5.766, 21.536], [3.554, 4.018, 23.344], [3.277, 9.944, 13.265], [0.589, 3.759, 13.239], [0.209, 0.302, 11.38], [6.148, 6.782, 11.995], [1.132, 2.542, 15.588], [1.278, 7.124, 15.05], [3.922, 0.565, 17.5], [7.758, 4.012, 19.443], [6.366, 9.003, 15.632], [10.532, 9.386, 15.156], [1.09, 5.991, 12.052], [7.984, 2.021, 15.435], [9.7, 2.052, 12.504], [2.2, 0.35, 15.501], [9.726, 5.852, 14.634], [10.522, 7.481, 19.629], [10.0, 7.953, 13.214], [8.059, 2.296, 17.67], [4.449, 3.57, 10.402]]}, "notes_on_the_results": {"known_limit": "Where our DFT code holds a lanthanide's 4f shell in the core, it uses pslibrary's PAW files with an added f projector. That projector was set by agreement with VASP, so a repeat in VASP isn't wholly independent. "}, "run_times": ["melt and quench of 2 cells with the learned potential PET-MAD, 64 runs (162 atoms): 2,072 to 5,404 s each on 4 vCPUs (AMD EPYC, Intel Xeon).", "r²SCAN relaxation in our DFT code, 126 runs (162 atoms): 146 to 1,388 s each on 16 vCPUs (AMD EPYC, Intel Xeon).", "HSE06 single point in our DFT code, 4 runs (162 atoms): 453 to 1,267 s each on 16 vCPUs (AMD EPYC, Intel Xeon)."]}